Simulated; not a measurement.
{"formula": "RaCaBr4", "space_group": "P2/c", "property": "band gap", "method": {"name": "HSE06, without phonons or spin–orbit coupling, but for the values that name the coupling", "program": "dft"}, "notes": ["The change that spin–orbit coupling makes to the gap is from HSE06 made self-consistent with it.", "The remaining notes are on the crystal's structure and ground state.", "Nearly all the compounds of Ra from which the hull is built are copies of like elements' compounds, so a missing competing phase is likelier than usual."], "structure": {"cell": {"a": 7.437, "b": 7.703, "c": 7.717, "beta": 100.35}, "sites": [["Ra", "2e", 0, 0.2321, 0.25], ["Ca", "2f", 0.5, 0.6678, 0.25], ["Br", "4g", 0.2595, 0.4399, 0.9917], ["Br", "4g", 0.2582, 0.0677, 0.6027]], "relaxed_in": "r²SCAN+rVV10", "starting_structure": "a guess, made by putting other elements into another crystal's structure, with its cell estimated from like compounds, by learned potentials and a fit to DFT's volumes"}, "values": {"band_gap_eV": 5.49, "gap_type": "direct", "valence_top_at": "Γ", "conduction_bottom_at": "Γ", "least_direct_gap_eV": 5.49, "band_gap_with_spin_orbit_eV": 5.35, "least_direct_gap_with_spin_orbit_eV": 5.35}, "ground_state": {"method": "r²SCAN+rVV10", "program": "dft", "energy_above_hull_meV_per_atom": 31, "band_gap_eV": 4.9, "band_gap_with_spin_orbit_eV": 4.77, "magnetic_order": "none"}, "notes_on_the_results": {"on_the_method": {"known_error": "In our tests on ten ionic halides to which it gave 4 to 6 eV, HSE06 was 1.1 to 2.6 eV narrower than the measured band gap."}}, "run_times": {"this_property": ["HSE06 single point with band energies (12 atoms, 12 k-points, bands at 7 k-points): 13 s on 16 vCPUs (Intel Xeon).", "HSE06 single point (12 atoms, 12 k-points): 8 s on 16 vCPUs (Intel Xeon).", "HSE06+SOC single point (12 atoms, 12 k-points): 4.7 min on 32 vCPUs (Intel Xeon).", "Together these used 2.6 vCPU-hours."]}}